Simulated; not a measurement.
{"formula": "Cu2ZrTe2Se", "space_group": "C2/m", "property": "surface energy and band edges", "of": {"face": "(4 0 -1)", "termination": "Te, with Cu at 0.30 Å and Te at 1.16 Å beneath it as cut"}, "method": {"name": "r²SCAN on a slab, with HSE06 for the band edges that are marked so", "program": "dft", "known_error": "In our tests on ten faces, ionisation energies were on average 0.4 eV off in HSE06 and 0.8 in r²SCAN, and up to 1.1 and 1.7 too low (MgO), and seven faces' affinities 0.3 and 0.4 eV off on average, and up to 0.9 and 1.2; the surface energy is untested."}, "notes": ["The cut isn't flat, but goes round some atoms.", "The slab is bare and stoichiometric. A learned potential (PET-OMat) chose its cut and starting positions, from which r²SCAN relaxed it, with its middle held. A reconstruction may have been missed.", "The values leave out spin–orbit coupling.", "The remaining notes are on the crystal's structure and ground state.", "r²SCAN puts Cu's and Ag's filled d levels too high, so such a compound's gap is typically 0.6 to 1.1 eV too narrow, and can close."], "values": {"surface_energy_J_per_m2": 0.23, "ionisation_energy_eV": 4.6, "electron_affinity_eV": 4.29, "ionisation_energy_hse06_eV": 4.89, "electron_affinity_hse06_eV": 4.19, "gap_at_face_eV": 0.31, "tensile_surface_stress_averaged_over_directions_N_per_m": 0.1, "outer_atoms_move_out_from_slab_middle_A": {"Te": 0.05}}, "structure": {"cell": {"a": 20.004, "b": 4.04, "c": 7.271, "beta": 98.58}, "sites": [["Cu", "4i", 0.0454, 0, 0.1577], ["Cu", "4i", 0.2866, 0, 0.5765], ["Zr", "4i", 0.3583, 0, 0.9504], ["Te", "4i", 0.2496, 0, 0.2191], ["Te", "4i", 0.4184, 0, 0.6298], ["Se", "4i", 0.0812, 0, 0.8535]], "relaxed_in": "r²SCAN", "starting_structure": "a calculated one, made by putting other elements into a structure from the Materials Project or the Crystallography Open Database and relaxing it with the learned potential PET-OMat", "slab": {"atoms": 60, "thickness_A": 22.0, "surface_cell": {"a": 4.04, "b": 16.5, "gamma": 83.0}}}, "ground_state": {"method": "r²SCAN", "program": "dft", "energy_above_hull_meV_per_atom": 0, "magnetic_order": "none"}, "notes_on_the_results": {"notes": ["The cut breaks 3.0 Cu–Se (2.52 Å) and 3.0 Zr–Te (3.13 Å) bonds per nm², besides 1.5 Cu–Cu (2.70 Å) contacts, for the two new faces together."]}, "run_times": {"this_property": ["The learned potential PET-OMat, first guess at the structure, which DFT may not use (12 atoms): 7 s on 4 vCPUs (Intel Xeon).", "The learned potential PET-OMat, screening and relaxations of candidate slabs, 3 runs (at most 128 atoms): from 30 s (1 face) to 5.4 min (14 faces) on 16 vCPUs (AMD EPYC), summing to 7.5 min.", "r²SCAN relaxation in a fixed cell, 6 runs (cell with vacuum): from 22 s (36 atoms, 24 k-points, 2 steps) to 93 s (60 atoms, 12 k-points, 5 steps) on 16 vCPUs (AMD EPYC), summing to 3.9 min.", "r²SCAN single point, 6 runs (cell with vacuum): from 19 s (24 atoms, 21 k-points) to 67 s (60 atoms, 14 k-points) on 16 vCPUs (AMD EPYC), summing to 3.6 min.", "r²SCAN single point, 6 runs: from 31 s (12 atoms, 112 k-points) to 41 s (36 atoms, 4 k-points, cell with vacuum) on 4 vCPUs, summing to 3.5 min.", "r²SCAN single point with band energies, 3 runs (cell with vacuum): from 54 s (36 atoms, 28 k-points, bands at 26 k-points) to 3.0 min (60 atoms, 14 k-points, bands at 24 k-points) on 16 vCPUs (AMD EPYC), summing to 4.8 min.", "r²SCAN single point with band energies, 2 runs (12 atoms, bands at 1 k-point): 16 s (64 k-points) and 20 s (80 k-points) on 4 vCPUs.", "HSE06 single point with band energies (12 atoms, 64 k-points, bands at 4 k-points): 38 s on 16 vCPUs (AMD EPYC).", "HSE06 single point (12 atoms, 64 k-points): 3.7 min on 16 vCPUs (AMD EPYC).", "HSE06 single point, 3 runs (cell with vacuum): from 73 s (24 atoms, 12 k-points) to 2.1 min (36 atoms, 4 k-points) on 16 vCPUs (AMD EPYC), summing to 4.7 min.", "Together these used 8.0 vCPU-hours.", "These runs were for 3 cuts of its faces together."]}}